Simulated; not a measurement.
{"formula": "Cd3P2", "space_group": "P4_2/nmc", "property": "orbital make-up of the electronic states", "method": {"name": "r²SCAN, with Löwdin's projections of the states", "program": "our DFT code", "known_error": "In our tests on 61 crystals, our DFT code and VASP agreed within 0.05 eV on a centre and 1 point on a share nine times in ten, but another choice of orbitals often changes a share by 10 to 60% of itself, and typically moves a centre by 0.1 eV, or by 0.3 for an early metal's d and 0.7 for a metal's p."}, "notes": ["Our DFT code projects the states on free atoms' orbitals, made orthogonal by Löwdin's method, and our own script averages over energy, so counts and shares are approximate.", "A shell's centre is the mean energy of the middle 80% of its filled states, over all its element's atoms, and its marks are the means around their 10% and 90% points. Its count includes its share of the bonds, so a formally empty shell has one too.", "In our tests against measurement (in arXiv:1505.05245 and arXiv:2007.11150), r²SCAN put the d states of Zn and Cd 1.6 to 3.2 eV too high.", "Energies are from the valence-band top, and states are counted down to −17 eV. A shell may have gaps between its marks, so its centre is a mean and needn't be a level. Weight in a distant band can pull a mark far out, and the centre too.", "The shares of the highest filled and the lowest empty state are means over any states that are degenerate with them. Those within 0.3 eV can differ, since a flatter band nearby can outweigh that state."], "caution": "Some of these results are doubtful; see the notes after them.", "structure": {"origin_choice": 2, "cell": {"a": 8.788, "c": 12.341}, "sites": [["Cd", "8g", 0.25, 0.0398, 0.1325], ["Cd", "8g", 0.25, 0.5068, 0.3998], ["Cd", "8g", 0.25, 0.5355, 0.8511], ["P", "4c", 0.75, 0.25, 0.0073], ["P", "4d", 0.25, 0.25, 0.4906], ["P", "8f", 0.0075, 0.9925, 0.25]], "relaxed_in": "r²SCAN", "starting_structure": "a calculated one from the Materials Project"}, "values": {"filled_shells": {"Cd 4d": {"electrons_per_atom": 10.0, "centre_eV": -8.8, "lower_mark_eV": -9.2, "upper_mark_eV": -8.2}, "P 3p": {"electrons_per_atom": 4.7, "centre_eV": -2.5, "lower_mark_eV": -5.7, "upper_mark_eV": -0.8}}, "shares_within_0.3_eV_of_the_valence_band_top_percent": {"P 3p": 89, "Cd 4d": 6, "the rest": 5}, "shares_within_0.3_eV_of_the_conduction_band_bottom_percent": {"P 3p": 11, "Cd 4d": 1, "the rest": 88}, "shares_of_the_highest_filled_state_percent": {"P 3p": 91, "Cd 4d": 6, "the rest": 3}, "shares_of_the_lowest_empty_state_percent": {"Cd 4d": 1, "the rest": 99}}, "ground_state": {"method": "r²SCAN", "program": "our DFT code", "energy_above_hull_meV_per_atom": 0, "magnetic_order": "none"}, "notes_on_the_results": {"notes": ["At the conduction-band bottom the band is so light that few k-points lie near it, so the shares within 0.3 eV of it may be off by 10 points.", "The rest of the states lies in shells that aren't named, such as most elements' outer s, or in no orbital, as between the atoms. At the conduction-band bottom it is so large that the named shells are a poor description. Most metals' empty p shells aren't projected on, so their neighbours' counts and shares take in part of that weight.", "The remaining notes are on the crystal's structure and ground state.", "Only estimates put some other structures of this formula higher, so one may still be lower. They rest partly on a stored DFT result in our DFT code's r²SCAN+rVV10, shifted by a fit to the scale of our DFT code's r²SCAN, and partly on a structure that a learned potential relaxed, and DFT didn't.", "In r²SCAN, a gap as narrow as this crystal's is often half the real one, or less."]}, "run_times": {"this_property": ["Our DFT code, r²SCAN single point with density of states (40 atoms, 48 k-points, 245-point k-mesh for the density of states): 2.5 min on 16 vCPUs (Intel Xeon)."]}}